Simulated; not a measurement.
{"formula": "CaCo4Ga8", "space_group": "I4/mmm", "property": "orbital make-up of the electronic states", "method": {"name": "r²SCAN, with Löwdin's projections of the states", "program": "our DFT code", "known_error": "In our tests on 61 crystals, our DFT code and VASP agreed within 0.05 eV on a centre and 1 point on a share nine times in ten, but another choice of orbitals often changes a share by 10 to 60% of itself, and typically moves a centre by 0.1 eV, or by 0.3 for an early metal's d and 0.7 for a metal's p."}, "notes": ["Our DFT code projects the states on free atoms' orbitals, made orthogonal by Löwdin's method, and our own script averages over energy, so counts and shares are approximate.", "A shell's centre is the mean energy of the middle 80% of its filled states, over all its element's atoms, and its marks are the means around their 10% and 90% points. Its count includes its share of the bonds, so a formally empty shell has one too.", "Energies are from the Fermi level, and states are counted down to −12 eV, or −17 for Ga 4s and Ga 4p. A shell may have gaps between its marks, so its centre is a mean and needn't be a level. Weight in a distant band can pull a mark far out, and the centre too.", "Densities of states are of both spins, and are converged to about 5%, except beside narrow peaks and in dips. Those at the Fermi level are averaged over about 0.1 eV, so beside a steep edge they take in its tail.", "The rest of the states lies in shells that aren't named, such as most elements' outer s, or in no orbital, as between the atoms. Most metals' empty p shells aren't projected on, so their neighbours' counts and shares take in part of that weight.", "The empty d shell of Ca is projected on for the shares, and not for the counts.", "The d shell of Ca is wide enough to take in part of the neighbours' states, so its weight at the Fermi level can be too high.", "The remaining notes are on the crystal's structure and ground state.", "r²SCAN puts the magnetic metals Cr, Fe and Co too low in energy beside many of their compounds, so one that has been made can seem unstable, most of all where that element is among its competing phases.", "r²SCAN can give a metal moments that are too large, or that the real one lacks, and can choose the wrong order."], "caution": "The crystal's structure or ground state is in some doubt; see the notes after the results.", "values": {"filled_shells": {"Co 3d": {"electrons_per_atom": 7.9, "centre_eV": -1.96, "lower_mark_eV": -3.8, "upper_mark_eV": -0.6}, "Ga 4s": {"electrons_per_atom": 1.1, "centre_eV": -6.95, "lower_mark_eV": -10.7, "upper_mark_eV": -2.6}, "Ga 4p": {"electrons_per_atom": 2.3, "centre_eV": -4.14, "lower_mark_eV": -9.1, "upper_mark_eV": -1.0}}, "states_at_the_fermi_level_per_eV_per_atom": 0.37, "mean_states_per_eV_per_atom_in_ranges_from_the_fermi_level": {"−1.5 to 0 eV": 0.81, "−0.3 to 0 eV": 0.41, "0 to 0.3 eV": 0.4, "0 to 1.5 eV": 0.4}, "shares_at_the_fermi_level_percent": {"Co 3d": 62, "Ga 4p": 28, "Ca 3d": 3, "Ga 4s": 2, "the rest": 4}, "states_at_the_fermi_level_per_eV_per_atom_of_its_element": {"Ca 3d": 0.14, "Co 3d": 0.75, "Ga 4s": 0.015, "Ga 4p": 0.17}}, "structure": {"cell": {"a": 8.492, "c": 5.171}, "sites": [["Ca", "2a", 0, 0, 0], ["Co", "8f", 0.25, 0.25, 0.25], ["Ga", "8i", 0.3391, 0, 0], ["Ga", "8j", 0.2668, 0.5, 0]], "relaxed_in": "r²SCAN", "starting_structure": "a calculated one from the Alexandria database"}, "ground_state": {"method": "r²SCAN", "program": "our DFT code", "energy_above_hull_meV_per_atom": 49, "magnetic_order": "antiferromagnetic"}, "notes_on_the_results": {"notes": ["Within 1.5 eV of the Fermi level the density of states, per eV and atom and averaged over about 0.1 eV, is highest (1.26) at −1.25 eV. It stays above half of that from −2.08 to −0.48 eV, which reaches beyond those 1.5 eV. Within 1.5 eV of the Fermi level it is lowest (0.30) at +0.90 eV.", "The remaining notes are on the crystal's structure and ground state.", "Against the structure on which the magnetic orders were first compared, the lowest one's relaxation strains the crystal by up to 3.0% and shifts atoms by up to 0.06 Å."]}, "run_times": {"this_property": ["Our DFT code, r²SCAN single point with density of states, 2 runs (26 atoms, 175 k-points, 832-point k-mesh for the density of states, spin-polarised): 68 to 69 s each on 16 vCPUs (AMD EPYC).", "Of these, the runs added for the analysis of the shells (methods run: r²SCAN) used 18 vCPU-minutes.", "Of these, the runs added for the analysis of the Fermi level (methods run: r²SCAN) used 18 vCPU-minutes.", "A calculation may also rest on runs that weren't added for it."]}}